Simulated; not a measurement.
{"molecule": "VOCl3", "what": "How trichlorooxovanadium ionises, takes up an electron and breaks into ions, in the gas", "formula": "Cl3OV", "about": "Each species is calculated as one molecule in vacuum, in its lowest form found. Molecules are chosen to fill series, and some have never been made.", "series": ["The ions of MOCl3, in the gas", "The ions of V(O)X3, in the gas", "The ions of VOClₙ, in the gas", "Ions by the loss of O from MOCl3, in the gas", "Ions by the loss of O from V(O)X3, in the gas", "Ions by the loss of O from VOClₙ, in the gas", "Ions by the loss of Cl from MOCl3, in the gas", "Ions by the loss of X from V(O)X3, in the gas", "Ions by the loss of Cl from VOClₙ, in the gas"], "method": {"program": "PySCF 2.15.1, with density fitting. Our own code converges most of its orbitals, by direct minimisation, moves the atoms, and does some of its sums in a faster order.", "structures": "Relaxed in ωB97X-D3(BJ) and def2-TZVP (def2-SVP on C and H past 12 atoms), with core potentials beyond Kr, and with diffuse s and p functions for an anion. Differences of its forces gave the harmonic vibrations. Hirshfeld's charges and spins rest on spherical, spin-restricted Hartree–Fock atoms in their ground configurations, with fractional fillings.", "search": "A neutral's shapes, conformers and spins were searched with the learned potential OrbMol-v2, and then with DFT. Each ion was relaxed in its likely spins, first in def2-SVP, from the neutral's structure, from forms that the potential proposed and, with up to 8 atoms, from stretched and bent ones. It's the lowest form that any start reached, even if its bonds changed. Other isomers weren't searched for, and may lie lower.", "energies": "Differences of single points on those structures, with all electrons and scalar relativity (X2C), in x2c-TZVPPall with diffuse s, p and d functions (on H, x2c-TZVPall with a diffuse s). Each electronic state is the lowest found in ωB97X-D3(BJ), and the other methods start from it. Open shells are unrestricted, and so is a singlet where that was found to lower it. The main method is ωB97M-V, whose VV10 term is added after convergence, and B2GP-PLYP is a double hybrid. Each species has the spin that is lowest in ωB97M-V, unless all three other functionals put another lower. PBE0, and r²SCAN more so, tend to spread a hole or an extra electron too widely, which makes such ions too stable. An anion counts only if it holds its electron, in ωB97M-V and at its own structure, since the energy of one that doesn't depends on the basis.", "CCSD(T)": "On BHandHLYP's determinant of the same state, in x2c-QZVPPall with diffuse s to f functions (on H, x2c-TZVPPall with diffuse s and p). The empty orbitals are cut to the natural ones with fillings over about 10⁻⁴, and MP2 adds the rest. The valence is correlated, with the outer core of groups 1 to 12 and the filled d shell of groups 13 and 14. It isn't extrapolated to a complete basis.", "shared_terms": "Every method's value includes the same spin–orbit shift, from two-component X2C with Boettger's screening, in a split-valence basis, with 30% exact and 70% non-collinear Slater exchange, whose spin part is scaled where a transition metal's spin would otherwise change. In tests that scaling itself lowered a state by up to 0.14 eV (2% of an ionisation energy), and which states had it isn't recorded. The shift can also miss much of a degenerate level's lowering, which matters most in small radicals of heavy metals. Adiabatic values and thresholds are for 0 K, with the same unscaled zero-point energies. Vertical ones have none. An affinity is positive where the anion lies below the neutral.", "neutrals_whose_search_was_refined_in_PBE0-D3(BJ)_in_dft": ["VOCl3", "VCl3", "VOCl2"]}, "checks_against_measurements": ["On 24 measured vertical ionisation energies of transition metals' compounds (d⁰ and d¹⁰ halides and oxides, metallocenes and two carbonyls), ωB97M-V is off by a mean of 0.22 eV (2.3%), which passes the limit of 5% that was set beforehand, as do its trends. It had no case like this one, so this counts as unchecked.", "On 23 measured adiabatic ionisation energies of transition metals' compounds (small oxides, carbonyls, Cp compounds and three monofluorides), ωB97M-V is off by a mean of 0.22 eV (2.9%), which passes the limit of 5% that was set beforehand, as do its trends. It had no case like this one, so this counts as unchecked.", "On 36 measured adiabatic electron affinities of transition metals' compounds (mostly oxides and carbonyls, with only two halides), ωB97M-V is off by a mean of 0.20 eV (9.8%), which passes the limit of 12% that was set beforehand, as do its trends. It had no case like this one, so this counts as unchecked.", "On 14 measured vertical detachment energies (two thirds of them of metal halides' closed-shell anions), ωB97M-V is off by a mean of 0.13 eV (2.7%), but that is too few to judge. It gave no value for 1 more. Its mean signed error is -2.0%, and its largest is 0.22 eV. Its differences between related molecules are 17% off, and 5 of the 5 that are clearly not zero have the right sign. The other methods' mean errors are PBE0-D3(BJ) 11.1% on 14, r²SCAN-D4 15.0% on 14, B2GP-PLYP-D3(BJ) 5.4% on 14, CCSD(T) 1.2% on 14.", "On 16 measured thresholds of dissociative ionisation (of halomethanes, three hydrides and three carbonyls), ωB97M-V is off by a mean of 0.25 eV (2.1%), which passes the limit of 3% that was set beforehand, as do its trends. It had no case like this one, so this counts as unchecked.", "Vertical affinities and the other thresholds have no check of their own."], "check_of_the_search": "120 of these molecules, of up to 25 atoms, were drawn at random and calculated again from other starts, with twice the search. Of 63 main-group ones, 59 kept their ionisation energies and adiabatic affinity within 0.05 eV (about 0.5% of an ionisation energy), and in 1 a value changed by over 0.2 eV or only one search found the ion. Of 57 with a transition metal, 54 kept their ionisation energies and adiabatic affinity within 0.05 eV (about 0.5% of an ionisation energy), and in none a value changed by over 0.2 eV or only one search found the ion.", "check_in_a_second_code": "Psi4 1.11 repeated ωB97M-V's single points for 56 small molecules drawn at random, from its own first guess and with no search for the electronic state. Of 99 adiabatic ionisation energies and affinities, 88 agree within 0.02 eV (about 0.2% of an ionisation energy, or 1% of an affinity), and 9 differ by over 0.1 eV. In 8 of those Psi4's total energies are the higher, as they would be if it stopped in a higher state. The median difference is 0.3 meV. ", "doubts": ["Some of these results are doubtful; see the notes after them."], "ionisation": {"vertical_ionisation_energy": {"eV": {"ωB97M-V": 11.88, "PBE0-D3(BJ)": 11.6, "r²SCAN-D4": 11.45, "B2GP-PLYP-D3(BJ)": 11.81, "CCSD(T)": 11.83}, "agreement": "They agree on its sign, and span 0.43 eV (4% of ωB97M-V's).", "of_which_eV": {"spin–orbit": -0.01}}, "adiabatic_ionisation_energy": {"eV": {"ωB97M-V": 11.55, "PBE0-D3(BJ)": 11.42, "r²SCAN-D4": 11.4, "B2GP-PLYP-D3(BJ)": 11.5, "CCSD(T)": 11.61}, "agreement": "They agree on its sign, and span 0.21 eV (2% of ωB97M-V's).", "of_which_eV": {"zero-point": -0.01, "spin–orbit": 0.0}}, "the_ion's_relaxation_from_the_neutral's_structure_in_ωB97M-V_eV": -0.33, "the_orbital_that_is_emptied_in_ωB97M-V": {"percent_on": {"Cl 3p": 100}, "rms_radius_Å": 2.3, "without_that_electron_it_is_a": "doublet"}}, "attachment": {"vertical_electron_affinity": {"eV": {"ωB97M-V": 3.19, "PBE0-D3(BJ)": 2.96, "r²SCAN-D4": 2.5, "B2GP-PLYP-D3(BJ)": 2.27, "CCSD(T)": 2.73}, "agreement": "They agree on its sign, and span 0.92 eV (29% of ωB97M-V's).", "of_which_eV": {"spin–orbit": 0.0}}, "adiabatic_electron_affinity": {"eV": {"ωB97M-V": 3.8, "PBE0-D3(BJ)": 3.53, "r²SCAN-D4": 3.1, "B2GP-PLYP-D3(BJ)": 2.92, "CCSD(T)": 3.33}, "agreement": "They agree on its sign, and span 0.88 eV (23% of ωB97M-V's).", "of_which_eV": {"zero-point": 0.04, "spin–orbit": 0.0}}, "anion's_vertical_detachment_energy": {"eV": {"ωB97M-V": 4.3, "PBE0-D3(BJ)": 4.01, "r²SCAN-D4": 3.46, "B2GP-PLYP-D3(BJ)": 3.17, "CCSD(T)": 3.71}, "agreement": "They agree on its sign, and span 1.13 eV (26% of ωB97M-V's).", "of_which_eV": {"spin–orbit": 0.0}}, "the_ion's_relaxation_from_the_neutral's_structure_in_ωB97M-V_eV": -0.57, "the_extra_electron's_orbital_in_the_relaxed_anion_in_ωB97M-V": {"percent_on": {"V 3d": 72, "Cl 3p": 23}, "rms_radius_Å": 1.4, "without_that_electron_it_is_a": "singlet"}}, "breaking": {"a_threshold_is": "The least energy that an electron has to bring, for two parts at rest in their lowest forms. An ion can appear later than that, since no barrier or rate of breaking is calculated, and attachment happens only at the molecule's resonances, which aren't calculated either. A negative threshold means that the step gives out energy. To break a bond into neutrals or an ion pair, an electron usually has to excite the molecule first, which can take several eV more than the energy given. Only the breaks that are listed were calculated, and another, such as one within a ligand or the loss of H2 or HX, may need less.", "breaks": [{"parts": [{"species": "VCl3", "name": "vanadium trichloride", "spins": {"VCl3": "triplet"}, "notes": ["Its ions weren't calculated here."]}, {"species": "O", "name": "oxygen atom", "spins": {"O": "triplet", "O⁺": "quartet", "O⁻": "doublet"}, "in_ωB97M-V_eV": {"adiabatic ionisation energy": 13.79, "adiabatic electron affinity": 1.47}}], "thresholds": [{"bond dissociation energy at 0 K": "VOCl3 → VCl3 + O", "eV": {"ωB97M-V": 5.06, "PBE0-D3(BJ)": 5.22, "r²SCAN-D4": 6.13, "B2GP-PLYP-D3(BJ)": 6.52, "CCSD(T)": 6.02}, "agreement": "They agree on its sign, and span 1.46 eV (29% of ωB97M-V's).", "of_which_eV": {"zero-point": -0.12, "spin–orbit": 0.0}}, {"dissociative ionisation": "e⁻ + VOCl3 → VCl3 + O⁺ + 2 e⁻", "eV": {"ωB97M-V": 18.85, "PBE0-D3(BJ)": 19.05, "r²SCAN-D4": 19.82, "B2GP-PLYP-D3(BJ)": 20.17, "CCSD(T)": 19.53}, "agreement": "They agree on its sign, and span 1.32 eV (7% of ωB97M-V's).", "of_which_eV": {"zero-point": -0.12, "spin–orbit": 0.0}, "dissociation_energy_of_VOCl3⁺_into_these_in_ωB97M-V_eV": 7.3}, {"dissociative attachment": "e⁻ + VOCl3 → VCl3 + O⁻", "eV": {"ωB97M-V": 3.59, "PBE0-D3(BJ)": 3.85, "r²SCAN-D4": 4.64, "B2GP-PLYP-D3(BJ)": 5.15, "CCSD(T)": 4.63}, "agreement": "They agree on its sign, and span 1.56 eV (43% of ωB97M-V's).", "of_which_eV": {"zero-point": -0.12, "spin–orbit": 0.0}, "dissociation_energy_of_VOCl3⁻_into_these_in_ωB97M-V_eV": 7.39}]}, {"parts": [{"species": "VOCl2", "name": "dichlorooxovanadium", "spins": {"VOCl2": "doublet", "VOCl2⁺": "singlet", "VOCl2⁻": "triplet"}, "in_ωB97M-V_eV": {"adiabatic ionisation energy": 10.12, "adiabatic electron affinity": 2.99}}, {"species": "Cl", "name": "chlorine atom", "spins": {"Cl": "doublet", "Cl⁺": "triplet", "Cl⁻": "singlet"}, "in_ωB97M-V_eV": {"adiabatic ionisation energy": 12.99, "adiabatic electron affinity": 3.59}}], "thresholds": [{"bond dissociation energy at 0 K": "VOCl3 → VOCl2 + Cl", "eV": {"ωB97M-V": 3.02, "PBE0-D3(BJ)": 3.22, "r²SCAN-D4": 3.68, "B2GP-PLYP-D3(BJ)": 3.82, "CCSD(T)": 3.47}, "agreement": "They agree on its sign, and span 0.80 eV (26% of ωB97M-V's).", "of_which_eV": {"zero-point": -0.07, "spin–orbit": -0.04}}, {"dissociative ionisation": "e⁻ + VOCl3 → VOCl2⁺ + Cl + 2 e⁻", "eV": {"ωB97M-V": 13.14, "PBE0-D3(BJ)": 13.16, "r²SCAN-D4": 13.24, "B2GP-PLYP-D3(BJ)": 13.04, "CCSD(T)": 13.14}, "agreement": "They agree on its sign, and span 0.20 eV (2% of ωB97M-V's).", "of_which_eV": {"zero-point": -0.04, "spin–orbit": -0.04}, "dissociation_energy_of_VOCl3⁺_into_these_in_ωB97M-V_eV": 1.59}, {"dissociative ionisation": "e⁻ + VOCl3 → VOCl2 + Cl⁺ + 2 e⁻", "eV": {"ωB97M-V": 16.01, "PBE0-D3(BJ)": 16.19, "r²SCAN-D4": 16.71, "B2GP-PLYP-D3(BJ)": 16.7, "CCSD(T)": 16.37}, "agreement": "They agree on its sign, and span 0.70 eV (4% of ωB97M-V's).", "of_which_eV": {"zero-point": -0.07, "spin–orbit": -0.01}, "dissociation_energy_of_VOCl3⁺_into_these_in_ωB97M-V_eV": 4.46}, {"dissociative attachment": "e⁻ + VOCl3 → VOCl2⁻ + Cl", "eV": {"ωB97M-V": 0.03, "PBE0-D3(BJ)": 0.35, "r²SCAN-D4": 1.11, "B2GP-PLYP-D3(BJ)": 1.24, "CCSD(T)": 0.76}, "agreement": "They leave its sign open, as one is within 0.05 eV of zero, and span 1.21 eV.", "of_which_eV": {"zero-point": -0.09, "spin–orbit": -0.04}, "dissociation_energy_of_VOCl3⁻_into_these_in_ωB97M-V_eV": 3.83}, {"dissociative attachment": "e⁻ + VOCl3 → VOCl2 + Cl⁻", "eV": {"ωB97M-V": -0.56, "PBE0-D3(BJ)": -0.3, "r²SCAN-D4": 0.11, "B2GP-PLYP-D3(BJ)": 0.31, "CCSD(T)": -0.05}, "agreement": "They disagree on its sign, and span 0.87 eV (155% of ωB97M-V's).", "of_which_eV": {"zero-point": -0.07, "spin–orbit": 0.0}, "dissociation_energy_of_VOCl3⁻_into_these_in_ωB97M-V_eV": 3.24}, {"ion pair": "e⁻ + VOCl3 → VOCl2⁺ + Cl⁻ + e⁻", "eV": {"ωB97M-V": 9.55, "PBE0-D3(BJ)": 9.64, "r²SCAN-D4": 9.67, "B2GP-PLYP-D3(BJ)": 9.53, "CCSD(T)": 9.62}, "agreement": "They agree on its sign, and span 0.14 eV (1% of ωB97M-V's).", "of_which_eV": {"zero-point": -0.04, "spin–orbit": 0.0}}]}], "notes": ["Some or all of the channels that give an ion of VCl3 are missing here, and they may need much less than those given."]}, "structures": [{"species": "VOCl3", "spin": "singlet", "in_ωB97X-D3(BJ)": {"parts": [{"part": "V", "count": 1, "Hirshfeld_charge_e": 0.45}, {"part": "O", "count": 1, "distances_Å": {"V–O": 1.531}, "Hirshfeld_charge_e": -0.21}, {"part": "Cl", "count": 3, "distances_Å": {"V–Cl": 2.125}, "Hirshfeld_charge_e": -0.08}], "angles_degrees": {"Cl–V–Cl": [111], "Cl–V–O": [108]}, "zero_point_energy_eV": 0.226, "harmonic_wavenumbers_cm⁻¹": "128 129 170 265 266 436 532 532 1190", "atoms_Å": "V 0.000 0.000 0.000; O 0.360 -1.487 0.054; Cl 0.092 0.633 -2.027; Cl 1.404 1.068 1.186; Cl -1.966 0.235 0.772"}}, {"species": "VOCl3⁺", "spin": "doublet", "⟨S²⟩_in_ωB97M-V": 0.77, "starts_relaxed": {"by the learned potential": 22, "by DFT": 9}, "in_ωB97X-D3(BJ)": {"parts": [{"part": "V", "count": 1, "Hirshfeld_charge_e": 0.6, "Hirshfeld_spin": -0.06}, {"part": "O", "count": 1, "distances_Å": {"V–O": 1.515}, "Hirshfeld_charge_e": -0.12, "Hirshfeld_spin": 0.01}, {"part": "Cl", "count": 2, "distances_Å": {"V–Cl": 2.196}, "Hirshfeld_charge_e": 0.21, "Hirshfeld_spin": 0.52}, {"part": "Cl", "count": 1, "distances_Å": {"V–Cl": 2.07}, "Hirshfeld_charge_e": 0.1, "Hirshfeld_spin": 0.02}], "angles_degrees": {"Cl–V–Cl": [76, 121], "Cl–V–O": [111, 112]}, "zero_point_energy_eV": 0.212, "harmonic_wavenumbers_cm⁻¹": "79 128 167 180 269 340 432 596 1228", "atoms_Å": "V 0.000 0.000 0.000; O 0.295 -1.485 -0.024; Cl -0.644 0.753 -1.960; Cl 1.419 1.023 1.107; Cl -2.139 0.415 0.268"}}, {"species": "VOCl3⁻", "spin": "doublet", "⟨S²⟩_in_ωB97M-V": 0.76, "starts_relaxed": {"by the learned potential": 22, "by DFT": 9}, "in_ωB97X-D3(BJ)": {"parts": [{"part": "V", "count": 1, "Hirshfeld_charge_e": 0.31, "Hirshfeld_spin": 0.96}, {"part": "O", "count": 1, "distances_Å": {"V–O": 1.559}, "Hirshfeld_charge_e": -0.34, "Hirshfeld_spin": -0.08}, {"part": "Cl", "count": 3, "distances_Å": {"V–Cl": 2.261}, "Hirshfeld_charge_e": -0.33, "Hirshfeld_spin": 0.05}], "angles_degrees": {"Cl–V–Cl": [104, 113], "Cl–V–O": [106, 113, 114]}, "zero_point_energy_eV": 0.183, "harmonic_wavenumbers_cm⁻¹": "57 99 142 151 228 352 398 406 1122", "atoms_Å": "V 0.000 0.000 0.000; O -0.855 1.291 -0.181; Cl 1.846 0.612 1.152; Cl -0.983 -1.554 1.308; Cl 0.801 -0.836 -1.938"}}], "notes_on_the_results": {"doubts": ["ωB97M-V is 1.04 eV from CCSD(T) for e⁻ + VOCl3 → VCl3 + O⁻ (and over 0.35 eV for the vertical electron affinity, the adiabatic electron affinity, the anion's vertical detachment energy and 6 more thresholds), so the main value is unsure.", "CCSD(T) is unsure, since its triples move it by 1.76 eV for e⁻ + VOCl3 → VCl3 + O⁺ + 2 e⁻ (and over 0.6 eV for the adiabatic electron affinity, the vertical electron affinity, the anion's vertical detachment energy and 6 more thresholds).", "In the reference determinant of B2GP-PLYP-D3(BJ), VOCl3⁺ at the neutral's structure is a mixture of spins (⟨S²⟩ is 1.00, against 0.75 for a pure doublet), which makes B2GP-PLYP-D3(BJ) less sure."]}, "run_times": ["ωB97X-D3(BJ) relaxations of a neutral species, with its vibrations, and its single points in four functionals and with spin–orbit coupling, and its ions at that structure, its Hartree–Fock orbitals and its dipole in small fields, in PySCF, 4 runs (1 to 5 atoms): 20 to 589 s each on 4 vCPUs (AMD EPYC).", "CCSD(T) in a quadruple-zeta basis, in PySCF, 13 runs (4 to 5 atoms): 95 to 2,388 s each on 16 vCPUs (AMD EPYC, Intel Xeon).", "search over the ions' shapes, conformers and spins, with the learned potential OrbMol-v2, 2 runs (4 to 5 atoms): 32 s each on 4 vCPUs (AMD EPYC).", "ωB97X-D3(BJ) relaxations of a cation, with its vibrations, and its single points in four functionals and with spin–orbit coupling, in PySCF, 4 runs (1 to 5 atoms): 7 to 1,307 s each on 4 vCPUs (AMD EPYC).", "ωB97X-D3(BJ) relaxations of an anion, with its vibrations, and its single points in four functionals and with spin–orbit coupling, in PySCF, 4 runs (1 to 5 atoms): 10 to 1,590 s each on 4 vCPUs (AMD EPYC, Intel Xeon).", "ωB97X-D3(BJ) relaxations of a neutral species, with its vibrations, and its single points in four functionals and with spin–orbit coupling, in PySCF (4 atoms): 409 s on 4 vCPUs (Intel Xeon).", "CCSD(T) in a quadruple-zeta basis, in PySCF, 6 runs (1 atoms): 5 to 10 s each on 4 vCPUs (AMD EPYC)."]}